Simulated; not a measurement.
{"formula": "Pd2SnGe", "space_group": "P2_1/m", "property": "plasma frequency and Fermi velocity", "method": {"name": "r²SCAN", "program": "The DFT code and BoltzTraP2 26.3.1", "known_error": "In our tests on 28 metals, its plasma frequencies missed the measured ones by 13% in the median and were mostly too high, most of all in the magnets Fe and FeSn, at 1.7 and 2.6 times the measured."}, "notes": ["BoltzTraP2 interpolated the bands from 999 irreducible k-points. The sums over the Fermi surface are at 300 K, without spin–orbit coupling. The plasma frequency is Drude's, unscreened. All electrons are taken to have one mean free path λ, which isn't calculated. Correlations that make electrons heavier are left out."], "structure": {"cell": {"a": 5.958, "b": 3.739, "c": 6.428, "beta": 90.39}, "sites": [["Pd", "2e", 0.0032, 0.25, 0.2152], ["Pd", "2e", 0.4876, 0.25, 0.3221], ["Sn", "2e", 0.3042, 0.25, 0.9116], ["Ge", "2e", 0.8057, 0.25, 0.579]], "relaxed_in": "r²SCAN", "starting_structure": "a calculated one from the Open Quantum Materials Database"}, "values": {"plasma_frequency_eV": 5.08, "rms_fermi_velocity_1e5_m_per_s": 7.6, "resistivity_times_mean_free_path_1e-16_ohm_m2": 15.7, "lowest_plasma_frequency_eV": 4.58, "highest_plasma_frequency_eV": 5.49, "resistivity_times_mean_free_path_along_best_axis_1e-16_ohm_m2": 13.7, "resistivity_times_mean_free_path_along_worst_axis_1e-16_ohm_m2": 19.3}, "ground_state": {"method": "r²SCAN", "program": "dft", "energy_above_hull_meV_per_atom": 16, "magnetic_order": "none"}, "notes_on_the_results": {"notes": ["The plasma frequency is 5.49 eV along b, 5.13 at 11° from the normal to the bc plane and 4.58 at 11° from c, with a root mean square of 5.08. On their own k-mesh, these sums have 0.31 states per eV and atom at the Fermi level.", "The resistivity times λ is 13.7 × 10⁻¹⁶ Ω m² along b, 15.0 at 10° from the normal to the bc plane and 19.3 at 10° from c, with a harmonic mean of 15.7.", "The remaining notes are on the crystal's structure and ground state.", "Another structure of this formula, one from Alexandria in space group P2_1/c, lies 10 meV per atom below the crystal."]}, "run_times": {"this_property": ["r²SCAN single point with band energies, 5 runs (8 atoms, 320 k-points): from 14 s (bands at 396 k-points) to 28 s (bands at 999 k-points) on 16 vCPUs (Intel Xeon), summing to 94 s.", "BoltzTraP2, band interpolation and Boltzmann transport, 3 runs (8 atoms): from 10 s (4 bands, 154 irreducible k-points) to 13 s (5 bands, 396 irreducible k-points) on 4 vCPUs (AMD EPYC), summing to 34 s.", "Together these used 27 vCPU-minutes."]}}